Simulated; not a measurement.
{"formula": "BaLaCuTe3", "space_group": "P2_1/m", "property": "lattice thermal conductivity", "of": {"temperature_K": 300}, "method": {"name": "the phonons' Boltzmann equation with three-phonon, four-phonon and isotope scattering, and wave-like tunnelling between branches, on forces from r²SCAN+rVV10", "program": "The DFT code, phono3py 4.13 and FourPhonon 1.3, with our own scripts for the force constants", "known_error": "In our tests near 300 K, some in PBEsol, crystals that were too anharmonic for this method or had imaginary modes came out at 0.3 to 4 times the measured value."}, "notes": ["The crystal is taken as perfectly ordered, and any mixing of its elements on one kind of site, as in a solid solution, would usually lower the conductivity, and greatly if their masses differ widely.", "An element's sites are numbered in the order in which the structure lists them.", "Wavevectors q are in the reciprocal axes of the conventional cell.", "The values leave out spin–orbit coupling.", "The remaining notes are on the crystal's structure and ground state.", "r²SCAN+rVV10 puts Cu's and Ag's filled d levels too high, so such a compound's gap is typically 0.6 to 1.1 eV too narrow, and can close."], "caution": "Some of these results are doubtful; see the notes after them.", "structure": {"cell": {"a": 9.618, "b": 4.508, "c": 9.846, "beta": 102.8}, "sites": [["Ba", "2e", 0.1793, 0.25, 0.2421], ["La", "2e", 0.6716, 0.25, 0.1656], ["Cu", "2e", 0.0811, 0.25, 0.5901], ["Te", "2e", 0.1022, 0.25, 0.864], ["Te", "2e", 0.5647, 0.25, 0.8255], ["Te", "2e", 0.8009, 0.25, 0.4869]], "relaxed_in": "r²SCAN+rVV10", "starting_structure": "a calculated one from the Alexandria database"}, "values": {"conductivity_W_per_m_K": null}, "ground_state": {"method": "r²SCAN+rVV10", "program": "dft", "energy_above_hull_meV_per_atom": 32, "magnetic_order": "none"}, "notes_on_the_results": {"notes": ["The conductivity isn't settled, since at 300 K the calculated widths of its phonons are on average 22.8% of their frequencies, counting none as over 100%, and we trust this perturbation theory only up to 8%. Without four-phonon scattering, whose calculated rates are unsure once they are so high, the mean width would be 12.4%. The fitted force constants give no imaginary phonon.", "The solution itself came to 0.36 W/(m K), as a mean over directions. That and the figures below may be far off, and count as no values. In our tests, crystals that were too anharmonic mostly came out at 0.4 to 0.9 times their measured conductivities, but CuI at 4 times. The force constants were fitted to the forces in 118 randomly displaced supercells, with Born charges found by perturbation theory with r²SCAN.", "By direction, the solution came to 0.33 W/(m K) along a, 0.44 along b and 0.30 along c, and its principal values are 0.30, 0.34 and 0.44. The lowest lies 17° from c.", "The heat capacity is 1.17 MJ/(m³ K). In displacements as large as classical thermal motion's, the cubic forces are 22% of the harmonic ones. The strongest bonds set that figure, which says little of a loosely held atom. Over all the modes, most of which carry little heat, the phonons' widths are on average 22.8% of their frequencies, and would be 12.4% without four-phonon scattering. Four-phonon collisions make 39% of the scattering of those that carry the heat.", "Half of the heat is carried by phonons below 52 cm⁻¹, and nine tenths below 103, in a spectrum that reaches 169. Half is carried by free paths of over 1.5 nm, in modes that hold 5.0% of the heat capacity. Half is carried by phonons that are faster than 1.2 km/s, and half by those that live longer than 1.4 ps. These medians follow whichever modes still carry the heat, so more scattering can raise them.", "By frequency, in steps of 20 cm⁻¹ from zero, the shares of the heat are 14, 20, 25, 19, 11, 4 and 2%, with 5% above 140. By branch, counted from the lowest at each wavevector, the first 6 carry 1, 10, 9, 16, 6 and 6%, and the other 30 together 51%.", "These are the 8 modes with the largest shares of the heat on this mesh of 735 wavevectors, each with its number of equivalent wavevectors, its frequency, speed and lifetime, and their joint share: branch 4 at q = (0, 0, 1/7), ×2, 16 cm⁻¹, 3.2 km/s, 28 ps, 8.2%; branch 4 at q = (0, 1/15, 1/7), ×4, 22 cm⁻¹, 3.1 km/s, 3.8 ps, 1.9%; branch 2 at q = (1/7, 2/15, 0), ×4, 18 cm⁻¹, 1.6 km/s, 8.1 ps, 0.9%; branch 5 at q = (0, 0, 2/7), ×2, 31 cm⁻¹, 2.7 km/s, 4.2 ps, 0.7%; branch 2 at q = (1/7, 0, −2/7), ×2, 16 cm⁻¹, 1.6 km/s, 12 ps, 0.7%; branch 5 at q = (0, 1/15, 2/7), ×4, 33 cm⁻¹, 2.5 km/s, 2.1 ps, 0.6%; branch 2 at q = (0, 0, 1/7), ×2, 8 cm⁻¹, 1.6 km/s, 6.9 ps, 0.5%; branch 2 at q = (1/7, 2/15, −1/7), ×4, 20 cm⁻¹, 1.6 km/s, 4.5 ps, 0.5%. The modes nearest Γ also stand for the longer waves that the mesh misses, so their shares, and those of the lowest frequencies, depend on the mesh. The four-phonon rates are sampled at random, so the lifetime and share of a mode that is scattered mostly that way can be far off.", "It would be 90% higher without four-phonon scattering, the same with one isotope of each element, and the same by relaxation times, which treat every collision as resisting the flow. The rise without four-phonon scattering is more than those collisions' share suggests, partly since it rests on modes with little other scattering, which are sampled coarsely. Tunnelling between modes gives 54% of it, or 0.19 W/(m K), which is left out of the shares of the heat above. Our own correction for the longest sound waves, which phono3py's mesh samples poorly, gives 2% of the conductivity. In grains of 100 nm, whose walls scatter every phonon, it is 0.35 W/(m K), or 97% as much. That includes 0.19 W/(m K) of tunnelling, which was calculated again with the walls' scattering added to the modes' widths. Of the heat in those grains, tunnelling aside, half is carried below 54 cm⁻¹ and nine tenths below 105, and the lowest three branches carry 21%. With tunnelling, the conductivity within such a grain is 0.32 W/(m K) along a, 0.44 along b and 0.28 along c. Tunnelling isn't calculated again for the mean values without four-phonon scattering and with one isotope of each element, but is held at 0.19 W/(m K).", "By the fitted force constants, the lowest optical mode at Γ is 13 cm⁻¹, moving the atoms mostly along b, with 51% of its kinetic energy on Cu and 40% on Te (38% on Te3); and the lowest mode of the waves that double the cell, at q = (1/2, 0, 0), is 12 cm⁻¹, moving the atoms mostly along b, with 51% of its kinetic energy on Cu and 41% on Te (39% on Te3). Under 40 cm⁻¹ the fit can be off by tens of cm⁻¹, and can hide a weak instability. A mode can be low because its atoms are heavy, so these shares needn't show which atom is held most loosely.", "At 300 K its phonons are strongly damped. Heat then also shifts their frequencies, which is left out, and can change the value by a third or more.", "A separate calculation of its harmonic spectrum, by frozen waves, found no imaginary mode at its own wavevectors.", "The remaining notes are on the crystal's structure and ground state.", "The crystal lies 32 meV per atom above another structure of this formula, a measured one (COD 1522269) in space group Pnma."]}, "run_times": {"this_property": ["Drawing of randomly displaced supercells: 1 s on 4 vCPUs (AMD EPYC).", "r²SCAN+rVV10 single point, 122 runs: from 14 s (48 atoms, 4 k-points) to 90 s (60 atoms, 8 k-points) on 16 vCPUs, summing to 66 min.", "r²SCAN DFPT permittivity and Born charges with their ground state (12 atoms, 90 k-points, further k-points of its own for the field's response): 4.3 min on 16 vCPUs (Intel Xeon).", "phono3py and FourPhonon, phonon Boltzmann transport with three-phonon scattering and randomly sampled four-phonon processes, after a fit of force constants to given forces (12 atoms, 735 three-phonon q-points): 4.9 min on 16 vCPUs (AMD EPYC).", "Together these used 20 vCPU-hours."]}}